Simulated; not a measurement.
{"formula": "BiO(NO3)", "space_group": "Pcca", "property": "point defect", "of": {"defect": "Zr on Bi's site"}, "method": {"name": "r²SCAN+rVV10 supercell at one k-point, searched from several starting structures in PBEsol, corrected for its size, and set against HSE06's band edges", "program": "VASP 6.6.1, with our DFT code for the band edges and the permittivity, and pydefect 0.10.1 for the correction"}, "notes": ["Charges from +1 to −1 were calculated, in a supercell of 96 atoms whose images lie 11.3 Å apart. There, at one mean-value k-point, away from Γ, VASP relaxed ten defect structures with PBEsol, and then, with r²SCAN+rVV10, the best at each charge that the defect held. A relaxation stops, often at its first step in the second functional, once it is predicted to gain under 4 meV more in the first or 8 meV in the second, and that gain is counted. One that runs out of steps may have up to 50 meV left. The size correction (after Kumagai and Oba) uses a static permittivity of 11 to 44 by axis.", "Only the nearest neighbours are listed, so longer bonds may be left out.", "The remaining notes are on the crystal's structure and ground state.", "Without spin–orbit coupling, a wide gap in r²SCAN+rVV10 of an oxide of Bi is typically within about 10% of the measured edge of absorption.", "With spin–orbit coupling a gap in r²SCAN+rVV10 is usually too narrow, so it needn't be nearer the real one than the gap without."], "caution": "Some of these results are doubtful; see the notes after them.", "structure": {"cell": {"a": 5.63, "b": 9.223, "c": 5.646}, "sites": [["Bi", "4c", 0, 0.1321, 0.25], ["N", "4c", 0, 0.6366, 0.25], ["O", "4c", 0, 0.5067, 0.25], ["O", "4d", 0.25, 0, 0.0141], ["O", "8f", 0.1351, 0.2896, 0.8878]], "relaxed_in": "r²SCAN+rVV10", "starting_structure": "a guess, made by putting other elements into another crystal's structure, and relaxing or resizing it with learned potentials"}, "values": {"stable_charges": null, "transition_levels": null, "formation_energy_with_fermi_level_at_valence_band_top_eV": null, "formation_energy_with_fermi_level_in_mid_gap_eV": null}, "ground_state": {"method": "r²SCAN+rVV10", "program": "our DFT code", "energy_above_hull_meV_per_atom": 0, "magnetic_order": "none"}, "notes_on_the_results": {"notes": ["The band edges are HSE06's, by our DFT code, 4.1 eV apart. Aligned by the mean electrostatic potential, HSE06's valence-band top lies 0.66 eV below r²SCAN+rVV10's, and its conduction-band bottom 0.40 eV above r²SCAN+rVV10's, whose gap is 3.03 eV with the supercell's settings. These values leave out spin–orbit coupling, which narrows the ground state's gap by 0.60 eV. Unless it is said below, a deep level stays put while those edges move, so its depth changes by that edge's shift.", "The defect's levels aren't settled, since at a charge of −1 a run didn't finish or didn't settle.", "The study goes on without counting those runs of the defect, so none of the numbers below is settled. That leaves no calculated state at a charge of −1, though one there may be stable. It may lie far lower, so any formation energy below may be far too high, and any charge beyond those that were calculated is a guess. As the Fermi level rises through the gap, the defect's charge goes from +1 to 0. (+1/0) lies 3.03 eV above the valence-band top and 1.06 eV below the conduction-band bottom: its electron traps itself on and around one N (one with 3 O neighbours). That comes from the closed shell's own orbital, counted from the band edge, which avoids the self-interaction that spreads such a carrier. This level moves with that edge, so HSE06's shift is no part of its depth.", "At a charge of +1, it has 8 O at 2.11 to 2.39 Å, where Bi had 8 O at 2.29 to 2.63 Å. At a charge of 0 the defect has the trapped electron. 32% of its orbital is on one N, with 52% in all on three O nearby. The N's 3 bonds to O, of 1.21 to 1.30 Å, lengthen by between 0.02 and 0.10 Å. The N moves 0.24 Å out of the plane of those three.", "Formation energy, not settled: 1.71 eV with the Fermi level in mid-gap (−0.34 eV at the valence-band top and 2.69 eV at the conduction-band bottom), with chemical potentials, counted from the elements at 0 K, of −11.09 eV for Zr and −3.24 eV for Bi, in equilibrium with N₂ gas at 1000 K and 1 bar, solid Bi₅O₇(NO₃) from the Materials Project and solid ZrO₂ from the Materials Project. By these energies the crystal can't form from N₂ and O₂ at 1000 K and 1 bar (−1.03 eV for N and −1.10 eV for O), so the growth that needs the least of those gases is taken, whether or not it is the best. Where the energy is below zero, the defect would form until it had moved the Fermi level.", "At a charge of 0 the defect can capture a hole from the valence-band top, which frees 3.03 eV. Its luminescence isn't settled, since its levels aren't, so these numbers are only for information. The atoms then move, by 3.8 amu^½ Å in mass-weighted distance, and give 1.56 eV to phonons, so the emission peaks at 1.47 eV. Of that relaxation, 0.34 eV is the correction for the cell's size, mostly for the ions' polarisation beyond it. The motion and its forces are only those within the cell. By the forces that set off that motion, the phonons' mean energy is 79 meV, and so the Huang–Rhys factor is 20. That makes the band 0.83 eV wide at half its height in the cold, and 0.87 eV at 300 K. The two states' parabolas cross 0.35 eV up, which is the classical barrier to capture without light. Any error in HSE06's gap passes into these energies.", "At a charge of −1 at least one starting structure didn't settle, or rearranged the whole cell, and is left out. Where Zr has a partly filled d or f shell, its levels are less sure, since r²SCAN misplaces such a shell. At a charge of −1 the extra electrons spread widely from each of the search's usual starting structures that settled in PBEsol, whose conduction band lies too low. So four distorted starting structures were relaxed again at a k-point where that band lies 0.14 eV higher. None gave a settled structure with those electrons localised in the gap. A DX centre isn't ruled out."], "on_the_method": {"known_error": "Twenty donors' levels were 0.15 eV from measured ones on average, but the seven deeper than 0.1 eV were 0.4 off and the worst 1.4; formation energies were 0.5 eV off for Schottky and Frenkel pairs, nearly all in halides, and a like calculation of neutral oxygen vacancies was 0.8 eV off."}}, "run_times": {"this_property": ["Our DFT code, r²SCAN single point (24 atoms, 36 k-points): 14 s on 4 vCPUs (AMD EPYC).", "Our DFT code, r²SCAN single point (24 atoms, 150 k-points): 9 s on 16 vCPUs (AMD EPYC).", "Our DFT code, r²SCAN single point with band energies, 3 runs (24 atoms, 36 k-points): from 8 s (bands at 50 k-points) to 10 s (bands at 44 k-points) on 16 vCPUs (AMD EPYC), summing to 28 s.", "Our DFT code, HSE06 single point with band energies, 2 runs (24 atoms, 18 k-points): 50 s (bands at 1 k-point) and 61 s (bands at 3 k-points) on 16 vCPUs (Intel Xeon).", "Our DFT code, r²SCAN single point with band energies (24 atoms, 64 k-points, bands at 4 k-points): 25 s on 4 vCPUs (Intel Xeon).", "Our DFT code, r²SCAN DFPT Γ-point phonons, permittivity and Born charges with their ground state (24 atoms, 36 k-points, further k-points of its own for the field's response): 1.8 min on 16 vCPUs (Intel Xeon).", "Our DFT code, r²SCAN DFPT Γ-point phonons with their ground state (24 atoms, 120 k-points): 2.4 min on 16 vCPUs (Intel Xeon).", "pydefect, finite-size charge corrections, 14 runs: 2 to 4 s each on 4 vCPUs (AMD EPYC), summing to 34 s.", "Its runs, timed or not, include those on the perfect crystal, and any on an element, but not those behind its hull of competing phases."]}}